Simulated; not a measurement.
{"formula": "Li2BaMnV2O8", "space_group": "P-3", "property": "altermagnetism and spin splitting", "method": {"name": "r²SCAN+U (U = 1.7 eV on Mn and 1 eV on V)", "program": "dft", "known_error": "Its classing of a given order agreed with a second analysis for all 137 antiferromagnets in our tests, so it is as sure as the calculated order and structure."}, "notes": ["These values belong to the calculated collinear order, which may well not be the real one, and another order would have others.", "The remaining notes are on the crystal's structure and ground state.", "In our tests on oxides of divalent Mn or Ni, the gap in r²SCAN with a U was mostly too narrow, by up to 1.8 eV.", "r²SCAN+U can choose the wrong magnetic order, or give one to a crystal that really has none."], "caution": "The crystal's structure or ground state is in some doubt; see the notes after the results.", "values": {"is_altermagnet": false, "largest_spin_moment_within_a_sphere_μB": 4.22}, "structure": {"cell": {"a": 5.264, "c": 7.277}, "sites": [["Li", "2d", "1/3", "2/3", 0.261], ["Ba", "1a", 0, 0, 0], ["Mn", "1b", 0, 0, 0.5], ["V", "2d", "1/3", "2/3", 0.7528], ["O", "2d", "1/3", "2/3", 0.9855], ["O", "6g", 0.0353, 0.3397, 0.6847]], "relaxed_in": "r²SCAN+U (U = 1.7 eV on Mn and 1 eV on V)", "starting_structure": "a measured one from the Crystallography Open Database"}, "ground_state": {"method": "r²SCAN+U", "program": "dft", "energy_above_hull_meV_per_atom": 0, "magnetic_order": "antiferromagnetic", "kind_of_order_is_decided_in_this_method": false}, "notes_on_the_results": {"notes": ["In the calculated order, spins are opposed in 2/3 of the Mn–Mn pairs at 5.26 Å and in all at 7.28 Å. The real crystal's pattern can be another.", "It isn't an altermagnet, since a translation takes one spin's atoms to the other's, which makes the two spins' bands the same at every k-point. None of the orders that were searched is one.", "The remaining notes are on the crystal's structure and ground state.", "The magnetic order is undecided, since the lowest states are too close to rank with confidence.", "The gap depends on the order: in r²SCAN+U and on the same k-points, another state, with a net moment of 5.0 μB per formula unit, has a gap that is 0.14 eV narrower."]}}